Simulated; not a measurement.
{"formula": "Cu2GeS3", "space_group": "Cc", "property": "point defect", "of": {"defect": "interstitial S"}, "method": {"name": "DD-RSH-CAM supercell at one k-point, with the atoms held where r²SCAN left them after a search in PBEsol, and corrected for its size", "program": "VASP 6.6.1, with our DFT code for the band gap and the permittivities, and pydefect 0.10.1 for the correction", "known_error": "This sort of defect wasn't checked systematically, but donors' levels deeper than 0.1 eV were 0.4 eV from measured ones on average, and anion vacancies' 0.2 eV."}, "notes": ["Those differ slightly, which adds to the error of any difference between the runs, and can by itself fail a check.", "Charges from 0 to −2 were calculated, in a supercell of 48 atoms whose images lie 9.8 Å apart. There, at one mean-value k-point, away from Γ, VASP relaxed nine defect structures with PBEsol, and then, with r²SCAN, the best at each charge that the defect held. A relaxation stops, often at its first step in the second functional, once it is predicted to gain under 4 meV more in the first or 8 meV in the second, and that gain is counted. One that runs out of steps may have up to 50 meV left. The size correction (after Kumagai and Oba) uses a static permittivity of 10.9 to 13.5 by axis, from our DFT code's perturbation theory with r²SCAN. That functional gives this crystal a direct gap of only 0.43 eV, so the permittivity is a rough one, from a coarse k-mesh that avoids the points of high symmetry.", "Only its likeliest places were calculated, so a lower one may have been missed. Only the nearest neighbours are listed, so longer bonds may be left out.", "The remaining notes are on the crystal's structure and ground state.", "r²SCAN puts Cu's and Ag's filled d levels too high, so such a compound's gap is typically 0.6 to 1.1 eV too narrow, and can close."], "caution": "Some of these results are doubtful; see the notes after them.", "values": {"host_band_gap_eV": 1.5, "stable_charges": [0], "further_charges_may_be_stable": true, "transition_levels": []}, "structure": {"cell": {"a": 6.423, "b": 11.211, "c": 6.443, "beta": 109.05}, "sites": [["Cu", "4a", 0, 0.0848, 0], ["Cu", "4a", 0.0043, 0.2521, 0.4993], ["Ge", "4a", 0.02, 0.4126, 0.0186], ["S", "4a", 0.3796, 0.0824, 0.1328], ["S", "4a", 0.3807, 0.2471, 0.6259], ["S", "4a", 0.384, 0.4155, 0.1243]], "relaxed_in": "r²SCAN", "starting_structure": "a calculated one from the Materials Project"}, "ground_state": {"method": "r²SCAN", "program": "our DFT code", "energy_above_hull_meV_per_atom": 9, "magnetic_order": "none"}, "notes_on_the_results": {"notes": ["VASP then ran DD-RSH-CAM on two of the defect's structures and on the perfect cell, with the atoms held. Those are the states that were stable in r²SCAN or might become so, and the hybrid hasn't tested any other charge. The valence-band top is the perfect cell's highest level, moved by r²SCAN's step from its k-point to the true top, and the gap of 1.5 eV is DD-RSH-CAM's by our DFT code. DD-RSH-CAM's share of exact exchange falls from 100% at short range to 9% at long range, which is the inverse of the crystal's electronic permittivity, and is half way between at 0.4 Å. In our tests DD-RSH-CAM gives Cu₂O its measured gap, but makes those of CuCl, CuBr and CuI 0.5 to 0.8 eV too wide.", "The defect is neutral at every Fermi level, with no level found in the gap. No positive state was found to be stable in the gap. No negative state was found to be stable in the gap (though the crossing (0/−2) lies only 0.11 eV inside the conduction band).", "Counting from the valence-band top, the study from r²SCAN's energies, in HSE06's gap of 1.2 eV, has no level in the gap.", "At a charge of 0, it has 1 S at 2.02 Å and 1 Ge at 2.21 Å, and one S atom has moved 0.8 Å away from it.", "At a charge of −2, DD-RSH-CAM leaves a force of 0.8 eV/Å, net of any in the perfect cell, on an atom of a localised state that misses being stable by 0.22 eV, so that state might gain up to some tenths of an eV by relaxing.", "No run was made at a positive charge, since the search stops where PBEsol shows no level of the defect's own for more holes, so such a state isn't ruled out."]}, "run_times": {"this_property": ["Our DFT code, r²SCAN DFPT permittivity and Born charges with their ground state (12 atoms, 192 k-points, further k-points of its own for the field's response): 94 s on 16 vCPUs (AMD EPYC).", "Our DFT code, RPA@r²SCAN dielectric matrix at one q-point with its ground state (12 atoms, 3 k-points, 915 empty bands, 150 eV screening cutoff): 23 s on 16 vCPUs (AMD EPYC).", "Our DFT code, DD-RSH-CAM single point (12 atoms, 80 k-points): 1.7 min on 16 vCPUs (AMD EPYC).", "Our DFT code, DD-RSH-CAM's screened stand-in single point with band energies (12 atoms, 80 k-points, bands at 3 k-points): 3.8 min on 16 vCPUs (AMD EPYC).", "Our DFT code, r²SCAN single point (12 atoms, 36 k-points): 11 s on 4 vCPUs (AMD EPYC).", "Our DFT code, HSE06 single point with band energies (12 atoms, 80 k-points, bands at 3 k-points): 2.4 min on 16 vCPUs (AMD EPYC).", "Our DFT code, r²SCAN single point with band energies (12 atoms, 100 k-points, bands at 4 k-points): 19 s on 4 vCPUs (AMD EPYC).", "Our DFT code, r²SCAN DFPT permittivity and Born charges with their ground state (12 atoms, 36 k-points): 2.9 min on 16 vCPUs (AMD EPYC).", "Our DFT code, r²SCAN DFPT Γ-point phonons with their ground state (12 atoms, 36 k-points): 16 min on 16 vCPUs (AMD EPYC).", "pydefect, finite-size charge corrections, 6 runs: 2 to 3 s each on 4 vCPUs (AMD EPYC), summing to 14 s.", "Its runs, timed or not, include those on the perfect crystal, and the semilocal search for the defect's structures."]}}